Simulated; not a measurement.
{"material": "a (001) superlattice of rock-salt MgO and BeO, with 4 and 2 planes of cations in turn, stress-free", "wanted": "its permittivity, soft modes and gap, as a capacitor's dielectric", "series": ["a (001) superlattice of rock-salt MgO and BeO, stress-free: the number of planes of each changes", "a (hkl) superlattice of rock-salt MgO and BeO, with 4 and 2 planes of cations in turn, stress-free: the layers' plane changes"], "method": "Plane-wave PAW DFT in VASP 6.6.1 (a patched build, r10), at 0 K and without spin, in a neutral periodic cell, Mg₈Be₄O₁₂. It has a cutoff of 600 eV, mostly the GW potentials, a correction for Pulay stress, and 9 k-points, moved a quarter of a step off Γ. The learned potential PET-MAD searched for distortions from 34 shaken starts, and PBEsol relaxed its lowest minimum. Each functional relaxed the atoms and the lattice itself, and went on downhill wherever a vibration at Γ was unstable, alone or with a strain, whose stiffness was taken from the learned potential. So only distortions with this cell's period were tried. PBEsol then relaxed the cell again from the lowest minimum of at least eight more searches, each four times as long as the first and from another seed. None ended in another form of this phase that was clearly lower. Lower forms may remain. Force constants are by central differences: along all 69 directions in PBEsol, and along the soft and polar ones (7 in r²SCAN+rVV10 and 9 in the LDA) in the others, with PBEsol's between the rest. Optical permittivities and Born charges are by perturbation theory, which VASP doesn't have for meta-GGAs. So each permittivity that is labelled r²SCAN+rVV10 has that functional's structure and forces, but PBEsol's optical part and Born charges on that structure. For fields of 1 MV/cm, the atoms are relaxed at fixed strain under the field's forces on their zero-field Born charges, with the symmetry that the field leaves. Gaps are on a finer mesh through Γ. A hybrid's is for the r²SCAN+rVV10 structure, as PBEsol's gap there plus the hybrid's change from it on a coarse mesh. The dielectric-dependent hybrid is PBE0 with its share of exact exchange set to 1 over PBEsol's mean optical permittivity there.", "definitions": "Permittivities are relative and at fixed strain, for one domain with classical ions at 0 K, and have no part from moving walls, hopping defects or carriers. a, b and c are the conventional axes of the ideal rock-salt structure, as this cell deforms them. Where it shears them, values along a, b and c are along the three perpendicular directions that lie nearest to them. A mean is a third of the trace. A numerical range is for every force constant being 0.1 eV/Å² stiffer or softer, and a permittivity is given as over a value where a direction that carries a dipole is too flat to resolve. The permittivity between two fields is the change in electric displacement over the change in field, each applied to the relaxed cell. An axis's soft mode is the lowest transverse vibration that gives at least a tenth of the ions' permittivity along it, or else the one that gives most. Where several give about a tenth, a slight change in the forces can change which that is. A negative frequency is an imaginary one. A polar distortion is one that allows a polarisation which the ions on their ideal sites wouldn't, and may be only a dopant's off-centring. Shifts are from the nearest ideal sites, less the anions' mean shift. Their polarisation has no part from the electrons, and includes that of the atoms that move around a dopant or vacancy, which isn't ferroelectricity. Space groups hold within 0.012 Å, and coordinations are Hoppe's effective ones. A cell's framework is the bonds of the cations on Mg's sites, up to 1.3 times each one's mean length. The cell counts as its phase while it keeps most of the ideal framework's bonds, gains few others, and keeps roughly its shape, so it may be tilted, distorted, or rebuilt around a dopant.", "known_errors": ["Against measurements, where the first method is judged by marks that were set beforehand. In these checks alone, a cell with any polar distortion counts as having a 1/ε of 0, since none of the measured crystals is ferroelectric.", "1/ε of rock-salt oxides at room temperature, in r²SCAN+rVV10, PBEsol and the LDA: 4 values are off by a mean 20%, 32% and 29%, or with signs −18%, −32% and −27% (mark 20%). That passes.", "1/ε between undoped oxides or their axes, in r²SCAN+rVV10, PBEsol and the LDA: 20 changes are off by 23%, 24% and 26% of their mean size (mark 50%); the sign is right in 20, 20 and 20 of 20 (mark 80%). That passes. Scored again afterwards, with each polar cell's own permittivity: 20 changes are off by 24%, 26% and 26% of their mean size; the sign is right in 20, 19 and 20 of 20.", "The permittivity in a field has no check against measurements for such oxides.", "Undoped oxides' soft modes at room temperature, in r²SCAN+rVV10, PBEsol and the LDA: 11 values are off by a mean 17%, 27% and 15%, or with signs −14%, −27% and −9% (mark 15%). That misses.", "Undoped oxides' lattice constants at room temperature, in r²SCAN+rVV10, PBEsol and the LDA: 12 values are off by a mean 0.2%, 0.3% and 1.2%, or with signs −0.2%, −0.3% and −1.2% (mark 0.5%). That passes.", "Undoped oxides' optical permittivity, which for the first method is PBEsol's on its structure, in r²SCAN+rVV10, PBEsol and the LDA: 7 values are off by a mean 15%, 16% and 15%, or with signs 15%, 16% and 15% (mark 10%). That misses.", "Undoped oxides' gaps, mostly optical ones, in HSE06, the dielectric-dependent hybrid, r²SCAN+rVV10, PBEsol and the LDA: 18 values are off by a mean 8%, 6%, 29%, 42% and 40%, or with signs −2.6%, 3.0%, −29%, −42% and −40% (mark 10%); 11 changes are off by 38%, 20%, 38%, 48% and 43% of their mean size (mark 50%); the sign is right in 10, 11, 10, 9 and 10 of 11 (mark 80%). That passes.", "No superlattice has a check against measurements.", "Measured films of about Mg₁₃Be₃O₁₆ have a permittivity of 18 (Lee and others), nearly twice MgO's, which this method misses: r²SCAN+rVV10 gives about 9.6, against MgO's 9.5.", "A finer k-mesh moved a soft mode's force constant by up to 0.1 eV/Å² in rutile, anatase and SrTiO₃, which is about 3% of a permittivity of 100, and 30% of one of 1,000. Equivalent axes can differ by as much. Four cases were repeated whole on finer meshes, which moved their gaps by under 1%.", "In the first 63 repeats in Quantum ESPRESSO, with other potentials, PBEsol's 1/ε differed by a median 3%. Soft crystals differed more: KTaO₃'s permittivity was about 330 here and 2,500 there, and BaO's 109 and 75.", "The learned potential slightly favours polar forms. Of the first 135 cells that were searched again from another seed, two ended lower, by 1 and 4 meV per formula unit. "], "doubts": ["Some of these results are doubtful; see the notes after them."], "static_permittivity_normal_to_the_layers": {"r²SCAN+rVV10": 12.0, "PBEsol": 11.9, "LDA": 11.3}, "static_permittivity_along_a_b_c": {"r²SCAN+rVV10": [10.4, 10.4, 12.0], "PBEsol": [11.0, 11.0, 11.9], "LDA": [10.3, 10.3, 11.3]}, "mean_static_permittivity": {"r²SCAN+rVV10": 10.9, "PBEsol": 11.3, "LDA": 10.6}, "principal_static_permittivities": {"r²SCAN+rVV10": [10.2, 10.6, 12.0], "PBEsol": [10.8, 11.3, 11.9], "LDA": [10.1, 10.5, 11.3]}, "optical_permittivity_along_a_b_c": {"PBEsol on the r²SCAN+rVV10 structure": [3.22, 3.22, 3.24], "PBEsol": [3.23, 3.23, 3.25], "LDA": [3.17, 3.17, 3.19]}, "normal to the layers": {"static_permittivity's_numerical_range": {"r²SCAN+rVV10": [11.9, 12.2], "PBEsol": [11.8, 12.1], "LDA": [11.2, 11.4]}, "permittivity_between_fields_of_±1_MV_per_cm": {"r²SCAN+rVV10": 12.0, "PBEsol": 12.0, "LDA": 11.3}, "polarisation_gained_in_each_field_uC_per_cm2": {"r²SCAN+rVV10": [0.97, 0.97], "PBEsol": [0.97, 0.97], "LDA": [0.91, 0.91]}, "energy_stored_in_each_field_J_per_cm3": {"r²SCAN+rVV10": [0.49, 0.49], "PBEsol": [0.49, 0.49], "LDA": [0.45, 0.45]}}, "soft_mode_along_a_b_c_per_cm": {"r²SCAN+rVV10": [380, 380, 266], "PBEsol": [359, 359, 261], "LDA": [382, 382, 363]}, "its_share_of_the_ions'_permittivity": {"r²SCAN+rVV10": [0.25, 0.25, 0.18], "PBEsol": [0.29, 0.29, 0.1], "LDA": [0.25, 0.25, 0.44]}, "the_cell's_lowest_and_highest_optical_vibration_per_cm": {"PBEsol": [171, 937]}, "gap_eV": {"r²SCAN+rVV10": 5.4, "PBEsol": 4.29, "LDA": 4.63, "HSE06": 6.36, "dielectric-dependent hybrid": 7.74}, "dielectric-dependent_hybrid's_share_of_exact_exchange": 0.31, "space_group": {"r²SCAN+rVV10": "Pmn2_1, with a polar distortion", "PBEsol": "Pmn2_1, with a polar distortion", "LDA": "Pmn2_1, with a polar distortion"}, "a_b_c_A": {"r²SCAN+rVV10": [4.24, 4.24, 3.781], "PBEsol": [4.266, 4.266, 3.789], "LDA": [4.213, 4.213, 3.755]}, "angles_deg": {"r²SCAN+rVV10": [90.0, 90.0, 92.1], "PBEsol": [90.0, 90.0, 92.1], "LDA": [90.0, 90.0, 92.1]}, "volume_per_formula_unit_A3": {"r²SCAN+rVV10": 16.98, "PBEsol": 17.22, "LDA": 16.65}, "mean_polar_shift_of_Mg_along_a_b_c_A": {"r²SCAN+rVV10": [0.114, -0.114, 0.0], "PBEsol": [0.122, -0.122, 0.0], "LDA": [0.117, -0.117, 0.0]}, "polarisation_of_the_ions'_shifts_by_formal_charges_uC_per_cm2": {"r²SCAN+rVV10": 53.9, "PBEsol": 54.2, "LDA": 54.5}, "what_explains_them_in_r²SCAN+rVV10": {"by_element": {"Mg": {"mean_bond_A": 2.088, "shortest_bond_A": 1.95, "coordination": 5.9, "largest_shift_A": 0.31, "mean_PBEsol_born_charge_along_a_b_c_e": [1.99, 1.99, 1.97]}, "Be": {"mean_bond_A": 1.653, "shortest_bond_A": 1.61, "coordination": 3.6, "largest_shift_A": 0.58, "mean_PBEsol_born_charge_along_a_b_c_e": [1.85, 1.85, 2.04]}, "O": {"largest_shift_A": 0.38, "mean_PBEsol_born_charge_along_a_b_c_e": [-1.94, -1.94, -1.99]}}, "framework's_bonds": {"ideal": 72, "lost": 8, "new": 0}, "valence_edge": {"over_the_mean_potential_at_the_oxygen_cores_eV": 121.82, "elements'_shares": {"O": 0.97}}, "conduction_edge": {"over_the_mean_potential_at_the_oxygen_cores_eV": 127.22, "elements'_shares": {"O": 0.53, "Mg": 0.41, "Be": 0.06}}}, "changes": {"from": "rock-salt MgO, stress-free", "1000 over the mean static permittivity": {"r²SCAN+rVV10": -14.3, "PBEsol": -10.9, "LDA": -12.1, "methods_agree_on_the_sign": "yes"}, "the gap, in eV": {"r²SCAN+rVV10": -0.35, "PBEsol": -0.36, "LDA": -0.41, "HSE06": -0.3, "dielectric-dependent hybrid": -0.37, "methods_agree_on_the_sign": "yes"}}, "r²SCAN+rVV10_structure": {"cell_A": [[4.24, -0.078, 0.0], [-0.078, 4.24, 0.0], [0.0, 0.0, 11.343]], "fractional_positions": {"Mg": "0.0054 0.9946 0.9771; 0.0008 0.4992 0.1579; 0.5008 0.9992 0.1579; 0.5054 0.4946 0.9771; 0.0008 0.9992 0.3421; 0.0054 0.4946 0.5229; 0.5054 0.9946 0.5229; 0.5008 0.4992 0.3421", "Be": "0.0641 0.9359 0.6864; 0.0641 0.4359 0.8136; 0.5641 0.9359 0.8136; 0.5641 0.4359 0.6864", "O": "0.5003 0.4997 0.1589; 0.4964 0.0036 0.9734; 0.9964 0.5036 0.9734; 0.0003 0.9997 0.1589; 0.4964 0.5036 0.5266; 0.5003 0.9997 0.3411; 0.0003 0.4997 0.3411; 0.9964 0.0036 0.5266; 0.4331 0.5669 0.8096; 0.4331 0.0669 0.6904; 0.9331 0.5669 0.6904; 0.9331 0.0669 0.8096"}}, "notes_on_the_results": {"doubts": ["From some starts the learned potential relaxed the rock-salt cell into another structure, which it put about 83 meV per formula unit lower, so that cell is probably only metastable."]}, "run_times": ["a search with the learned potential PET-MAD, 3 runs (8 to 24 atoms): 26 to 125 s each on 16 vCPUs (AMD EPYC, Intel Xeon).", "PBEsol relaxation in VASP, 8 runs (8 to 24 atoms): 9 to 141 s each on 16 vCPUs (AMD EPYC, Intel Xeon).", "PBEsol forces on displaced atoms in VASP, 3 runs (16 to 24 atoms): 86 to 794 s each on 16 vCPUs (AMD EPYC, Intel Xeon).", "r²SCAN+rVV10 relaxation in VASP, 3 runs (8 to 24 atoms): 57 to 503 s each on 16 vCPUs (AMD EPYC, Intel Xeon).", "PBEsol permittivity and Born charges by perturbation theory in VASP, 3 runs (16 to 24 atoms): 111 to 234 s each on 16 vCPUs (AMD EPYC, Intel Xeon).", "r²SCAN+rVV10 forces on displaced atoms in VASP, 4 runs (16 to 24 atoms): 272 to 416 s each on 16 vCPUs (AMD EPYC).", "r²SCAN+rVV10 relaxation under constant forces in VASP (24 atoms): 287 s on 16 vCPUs (AMD EPYC).", "PBEsol relaxation under constant forces in VASP (24 atoms): 91 s on 16 vCPUs (AMD EPYC).", "LDA relaxation in VASP, 3 runs (8 to 24 atoms): 5 to 110 s each on 16 vCPUs (AMD EPYC, Intel Xeon).", "LDA forces on displaced atoms in VASP, 3 runs (16 to 24 atoms): 42 to 377 s each on 16 vCPUs (AMD EPYC).", "LDA permittivity and Born charges by perturbation theory in VASP (24 atoms): 252 s on 16 vCPUs (AMD EPYC).", "LDA relaxation under constant forces in VASP (24 atoms): 98 s on 16 vCPUs (AMD EPYC).", "a search with the learned potential PET-MAD, 8 runs (24 atoms): 88 to 135 s each on 32 vCPUs (AMD EPYC, Intel Xeon).", "r²SCAN+rVV10 levels on a fine mesh in VASP (24 atoms): 232 s on 16 vCPUs (Intel Xeon).", "PBEsol levels on a fine mesh in VASP, 4 runs (8 to 24 atoms): 25 to 166 s each on 16 vCPUs (AMD EPYC, Intel Xeon).", "LDA levels on a fine mesh in VASP (24 atoms): 90 s on 16 vCPUs (Intel Xeon).", "HSE06 single point in VASP, 3 runs (8 to 24 atoms): 30 to 140 s each on 32 vCPUs (AMD EPYC, Intel Xeon).", "dielectric-dependent hybrid single point in VASP (24 atoms): 106 s on 32 vCPUs (Intel Xeon).", "a relaxation with the learned potential PET-MAD (24 atoms): 39 s on 8 vCPUs (Intel Xeon)."]}